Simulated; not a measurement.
{"formula": "C11H16Cu3N6OS3", "space_group": "P-1", "property": "refractive index and optical absorption", "method": {"name": "r²SCAN+rVV10 by independent particles, moved to HSE06's gap, without excitons, local fields, phonons or spin–orbit coupling", "program": "dft", "known_error": "We have no test on magnets, and in our tests on 54 other crystals with direct gaps over 1.2 eV, it missed the refractive index measured below the gap by 3% on average."}, "notes": ["The onsets share the error of HSE06's gap. In our tests on nine magnetic oxides of copper, HSE06's gap was always wider than the measured one, by 1.4 eV on average.", "Coordinates of k are in the reciprocal axes of the conventional cell.", "The remaining notes are on the crystal's structure and ground state.", "r²SCAN binds monovalent Cu in oxides too weakly against divalent Cu and the metal, by about 0.1 eV for each Cu atom in our test against measurement. So it makes Cu₂O unstable against CuO and Cu, though the real one is stable.", "Without a U, the gap in r²SCAN+rVV10 of a compound with moments on an open d shell can be several times too narrow.", "r²SCAN+rVV10 can choose the wrong magnetic order, or give one to a crystal that really has none."], "caution": "Some of these results are doubtful; see the notes after them.", "values": {"refractive_index_at_long_wavelengths": 1.9, "electronic_permittivity": 3.61, "refractive_index_at_589_nm": 2.01, "refractive_index_at_589_nm_by_polarisation": {"at 12° from a": 1.76, "at 36° from b": 2.06, "nearly perpendicular to the ab plane": 2.2}, "birefringence_at_long_wavelengths": 0.389, "birefringence_at_589_nm": 0.44, "abbe_number": null, "onset_of_direct_absorption_at_1_per_μm_eV": 2.22, "onset_above_band_gap_eV": 0.02, "onset_of_direct_absorption_at_10_per_μm_eV": 2.9, "direct_absorption_at_589_nm_per_μm": 0, "efficiency_of_an_ideal_solar_cell_0.5_μm_thick_by_direct_absorption_percent": 10.7}, "structure": {"cell": {"a": 9.746, "b": 9.982, "c": 10.398, "alpha": 96.26, "beta": 102.42, "gamma": 114.22}, "sites": [["Cu", "2i", 0.0893, 0.2016, 0.0628], ["Cu", "2i", 0.3576, 0.8896, 0.4517], ["Cu", "2i", 0.3958, 0.0741, 0.9902], ["C", "2i", 0.0427, 0.1028, 0.6472], ["C", "2i", 0.0891, 0.1686, 0.7933], ["C", "2i", 0.0945, 0.3507, 0.3289], ["C", "2i", 0.187, 0.3273, 0.8563], ["C", "2i", 0.2225, 0.5116, 0.19], ["C", "2i", 0.2354, 0.8482, 0.1485], ["C", "2i", 0.2702, 0.4331, 0.7776], ["C", "2i", 0.2879, 0.5135, 0.0695], ["C", "2i", 0.3415, 0.3693, 0.3063], ["C", "2i", 0.4, 0.1215, 0.7097], ["C", "2i", 0.3953, 0.7897, 0.7259], ["O", "2i", 0.0527, 0.0573, 0.1733], ["N", "2i", 0.0422, 0.0841, 0.8781], ["N", "2i", 0.1934, 0.3656, 0.9809], ["N", "2i", 0.1935, 0.3704, 0.2374], ["N", "2i", 0.2586, 0.8551, 0.2647], ["N", "2i", 0.3953, 0.1144, 0.8205], ["N", "2i", 0.4881, 0.8285, 0.8321], ["H", "2i", 0.0145, 0.6473, 0.7215], ["H", "2i", 0.0853, 0.9512, 0.3931], ["H", "2i", 0.0815, 0.0156, 0.631], ["H", "2i", 0.0929, 0.1872, 0.5909], ["H", "2i", 0.0668, 0.2418, 0.3554], ["H", "2i", 0.1092, 0.514, 0.1585], ["H", "2i", 0.1554, 0.4409, 0.4206], ["H", "2i", 0.1864, 0.453, 0.7031], ["H", "2i", 0.2829, 0.604, 0.0209], ["H", "2i", 0.3006, 0.6097, 0.2726], ["H", "2i", 0.3272, 0.3844, 0.7206], ["H", "2i", 0.3566, 0.5418, 0.842], ["H", "2i", 0.3146, 0.2631, 0.3379], ["H", "2i", 0.4115, 0.5356, 0.1008], ["H", "2i", 0.4064, 0.4634, 0.395], ["H", "2i", 0.4135, 0.3778, 0.238], ["S", "2i", 0.201, 0.8395, 0.9851], ["S", "2i", 0.2596, 0.7258, 0.5806], ["S", "2i", 0.4053, 0.1329, 0.5543]], "relaxed_in": "r²SCAN+rVV10", "starting_structure": "a measured one from the Crystallography Open Database"}, "ground_state": {"method": "r²SCAN+rVV10", "program": "dft", "energy_above_hull_meV_per_atom": 258, "magnetic_order": "antiferromagnetic"}, "notes_on_the_results": {"notes": ["Every transition is moved up by 1.41 eV, which makes the least direct gap 2.22 eV, as in HSE06. That is also its band gap, to within 0.02 eV.", "The transition across r²SCAN+rVV10's least direct gap, at the zone-boundary point k = (0.5, −0.5, 0), is forbidden or nearly so: its Kane energy 2|p|²/m is under 0.01 eV. The first transition at that point whose mean Kane energy is 1 eV or more lies 2.65 eV higher.", "Some polarisation reaches 1 per μm at 2.22 eV, but from 2.42 to 2.58 eV none does, and only at 3.00 eV do they all. The first polarisation lies at 36° from b and the last at 48° from c, 81° apart. In between, the strongest absorption falls back to 0.00 per μm, at 2.51 eV.", "Up to 9 eV, the mean ε₂, smoothed by 0.1 eV, has peaks of 1.8 at 3.0 eV, 2.1 at 4.4 eV, 3.8 at 5.5 eV and 2.5 at 8.0 eV.", "The mean index rises by 0.1337 from 656 to 486 nm, for an Abbe number of 7.6, which doesn't count, since the crystal absorbs at or near those wavelengths.", "Sunlight (AM1.5G) offers 10.5 mA/cm² above the band gap of 2.21 eV, of which a film 500 nm thick on a mirror, with no reflection at its front, absorbs 6.1. With only the radiative loss of a perfect absorber with that gap, a film's efficiency would be 10.7%. That is as uncertain as the absorption near the edge.", "The shift exceeds the gap that it corrects, so the strength of the absorption near the edge is uncertain. Where that absorption is strong, the index is uncertain too, even at long wavelengths. In a magnet one shift for all transitions is crude, and those within an ion's own shell, which colour many such crystals, are missing. Local fields would lower the index and the absorption most for light polarised perpendicular to its layers. In our tests on four layered semiconductors, that index less the one within the layers was 0.2 to 0.6 too high, so a large birefringence may be half the real one, and a small one many times too small or of the wrong sign.", "A weaker band lies below the main absorption, and the onset at 1 per μm may be either's.", "The remaining notes are on the crystal's structure and ground state.", "Its volume ends 6% smaller than in the measured structure from which it began. The calculation leaves out thermal and zero-point expansion."]}, "run_times": {"this_property": ["HSE06 single point with band energies (80 atoms, 8 k-points, bands at 7 k-points, spin-polarised): 3.0 min on 32 vCPUs (AMD EPYC).", "r²SCAN+rVV10 single point with independent-particle optics (80 atoms, 48 k-points, 375 bands, k·p interpolation between the k-points, spin-polarised): 6.7 min on 16 vCPUs (AMD EPYC).", "r²SCAN+rVV10 single point with independent-particle optics (80 atoms, 48 k-points, 1 k-point for the optics, 97 empty bands, spin-polarised): 9.5 min on 16 vCPUs (AMD EPYC).", "Together these used 5.9 vCPU-hours."]}}